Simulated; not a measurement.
{"formula": "CaLaNiRh", "space_group": "Amm2", "property": "relaxed structure and formation energy", "method": {"name": "r²SCAN", "program": "dft", "known_error": "On alloys and other crystals with few anions or none in our tests, it missed measured formation enthalpies by 0.05 eV per atom and volumes by 1.5% on average. Its competing phases and elements may have used any of our builds. Put on one zero, their energies agreed within 0.13 meV per atom in nine of ten, but about one magnetic run in fifty ended in another state."}, "notes": ["A learned potential took the relaxation's first steps, and DFT finished it. No distortion of lower symmetry was looked for, except any that an order of spins or orbitals brings, so the crystal may be unstable against one.", "The hull is built from a list of measured and predicted phases of these elements, in the same method. Most of those were relaxed by a learned potential and then loosely by DFT, which in a few left the potential's cell as it was.", "In our tests the cohesive energies of 22 transition metals missed by 0.4 eV per atom on average, and a compound carries its elements' errors in proportion.", "The states at the Fermi level are averaged over about 0.1 eV.", "The formation energy is relative to fcc Ca, double hcp La, ferromagnetic fcc Ni and fcc Rh.", "Our list of phases has no other structure of this formula, so none was compared."], "structure": {"cell": {"a": 4.125, "b": 4.074, "c": 10.793}, "sites": [["Ca", "2a", 0, 0, 0], ["La", "2b", 0.5, 0, 0.2816], ["Ni", "2b", 0.5, 0, 0.5779], ["Rh", "2a", 0, 0, 0.7082]], "relaxed_in": "r²SCAN", "before_relaxation": {"source": "a calculated one from the Alexandria database", "space_group": "Amm2", "cell": {"a": 4.159, "b": 4.063, "c": 10.86}, "sites": [["Ca", "2a", 0, 0, 0], ["La", "2b", 0.5, 0, 0.2812], ["Ni", "2b", 0.5, 0, 0.5743], ["Rh", "2a", 0, 0, 0.7117]]}}, "values": {"formation_energy_eV_per_atom": -0.4, "energy_above_hull_meV_per_atom": 63, "cohesive_energy_eV_per_atom": 4.43, "band_gap_eV": 0.0, "states_at_fermi_level_per_eV_per_atom": 0.26, "unenhanced_sommerfeld_coefficient_mJ_per_K2_per_mol_of_atoms": 0.61, "density_g_per_cm3": 6.24, "volume_Å3_per_atom": 22.67, "magnetic_order": "none", "dimensions_of_bonding": 3, "is_polar": true, "nearest_neighbours_Å": {"Ni–Rh": 2.5, "La–Ni": 3.0, "Ca–Ni": 3.02}, "neighbours": {"Ca": "4 Ni at 3.02 Å, 3 Rh (2 at 3.03 and 1 at 3.15 Å) and 6 La (2 at 3.67 and 4 at 3.74 Å)", "La": "3 Ni (2 at 3.00 and 1 at 3.20 Å), 4 Rh at 3.00 Å and 6 Ca (2 at 3.67 and 4 at 3.74 Å)", "Ni": "2 Rh at 2.50 Å (111° apart), 3 La (2 at 3.00 and 1 at 3.20 Å) and 4 Ca at 3.02 Å", "Rh": "2 Ni at 2.50 Å (111° apart), 4 La at 3.00 Å and 3 Ca (2 at 3.03 and 1 at 3.15 Å)"}, "lowest_mixture_of_other_formulas": [{"formula": "CaNi", "space_group": "R-3m", "share_of_atoms": 0.5, "formation_energy_eV_per_atom": -0.114, "structure_is_from": "Alexandria"}, {"formula": "LaRh", "space_group": "P6_3/mmc", "share_of_atoms": 0.5, "formation_energy_eV_per_atom": -0.812, "structure_is_from": "Alexandria"}], "energy_above_that_mixture_meV_per_atom": 63}, "notes_on_the_results": {"notes": ["No lower state came from starting with parallel or opposed spins.", "It has no gap, as the valence and conduction bands overlap, by at least 0.38 eV."]}, "run_times": {"relaxation_and_ground_state": ["The learned potential PET-OMat, first guess at the structure, which DFT may not use (4 atoms): 11 s on 4 vCPUs (AMD EPYC).", "r²SCAN single point, 11 runs: from 8 s (4 atoms, 400 k-points, light settings) to 41 s (8 atoms, 200 k-points, spin-polarised, light settings) on 4 vCPUs (AMD EPYC), summing to 3.3 min.", "r²SCAN single point (8 atoms, 270 k-points, spin-polarised, light settings): 18 s on 16 vCPUs (AMD EPYC).", "r²SCAN relaxation, 2 runs (4 atoms): 15 s (200 k-points, 6 steps) and 17 s (400 k-points, 4 steps) on 4 vCPUs (AMD EPYC).", "r²SCAN relaxation (4 atoms, 2,304 k-points, 6 steps): 25 s on 16 vCPUs (AMD EPYC).", "r²SCAN single point with band energies, 3 runs (4 atoms, 480 k-points): from 12 s (bands at 41 k-points) to 25 s (bands at 375 k-points) on 4 vCPUs (AMD EPYC), summing to 49 s.", "r²SCAN single point with band energies (4 atoms, 480 k-points, bands at 1,387 k-points): 18 s on 16 vCPUs (AMD EPYC).", "Together these used 35 vCPU-minutes."]}}